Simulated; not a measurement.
{"formula": "IrTe6I3", "space_group": "R-3c", "property": "large polarons", "method": {"name": "r²SCAN+rVV10, by Fröhlich's model and Feynman's solution of it, from the band masses, the Born charges and the vibrations at Γ, with the response to a field in r²SCAN", "program": "dft", "known_error": "In our tests on six simple semiconductors and halides, the electrons' coupling lay within 20% of the value that follows from measurements in five (listed by Devreese, arXiv:cond-mat/0004497) and was half of it in CuCl (whose measured phonon we took from memory), and holes, edges of d or f bands and compounds of Pb, Bi or Po weren't tested."}, "notes": ["Spin–orbit coupling is left out. Where an edge is made of the levels of Ir or Te or I, other than s levels, it can change that carrier's mass severalfold, and the other values change with the mass.", "Masses are in electron masses, at the polar phonons' energy from each band edge, and α is the Fröhlich coupling. The model leaves out short-range forces, which can trap a carrier whatever its α.", "Here k is in the reciprocal vectors of the cell that is given.", "The remaining notes are on the crystal's structure and ground state.", "Without spin–orbit coupling, a narrow gap in r²SCAN+rVV10 of a compound of Sb, Te, Hg or Tl can be too wide as well as too narrow.", "With spin–orbit coupling a gap in r²SCAN+rVV10 is usually too narrow, so it needn't be nearer the real one than the gap without."], "caution": "Some of these results are doubtful; see the notes after them.", "values": {"electron_frohlich_coupling": null, "electron_polaron_binding_meV": null, "electron_polaron_mass_m_e": null, "hole_frohlich_coupling": null, "hole_polaron_binding_meV": null, "hole_polaron_mass_m_e": null, "mean_longitudinal_polar_phonon_meV": null}, "structure": {"cell": {"a": 15.447, "c": 10}, "sites": [["Ir", "6a", 0, 0, 0.25], ["Te", "36f", 0.0684, 0.1632, 0.0959], ["I", "18e", 0.7309, 0, 0.25]], "relaxed_in": "r²SCAN+rVV10", "starting_structure": "a calculated one from the Materials Project"}, "ground_state": {"method": "r²SCAN+rVV10", "program": "dft", "energy_above_hull_meV_per_atom": 0, "magnetic_order": "none"}, "notes_on_the_results": {"notes": ["A polar vibration is so soft that the coupling depends on small errors in the forces. The lowest polar one lies at 22 cm⁻¹, and its kinetic energy is 86% I and 12% Te. Adding (2.5 meV)² to the square of each vibration's energy changes the coupling by more than our limit of 8%.", "ε∞ is 12.35 and ε₀ is 24.5, and 1/ε∞ − 1/ε₀, as a mean over directions, is 0.0372. The longitudinal polar modes that screen most lie between 9 and 22 meV. Of all this, only ε∞ counts as a value.", "Electrons, at the zone-boundary point k = (0.5, 0.5, 0): the conductivity mass is 0.24, and α uses ⟨√m⟩² = 0.27. Summed over the polar modes, α is 0.62, and with a mean phonon of 14 meV the length √(ħ/2mω) is 31.6 Å. The polaron is bound by 8.7 meV, and its mass is 0.27. With the band's anisotropy, the coupling is taken to add to the polaron's mass as α = 0.73 would in a round band. By direction and band, the masses run from about 0.12 to 0.55 or more, so one mass stands for them only roughly. None of these numbers for the electrons counts as a value, since they rest on that soft vibration.", "Holes, at the zone-boundary point k = (0.5, 0.5, 0): the conductivity mass is 0.34, and α uses ⟨√m⟩² = 0.52. Summed over the polar modes, α is 0.86, and with a mean phonon of 14 meV the length √(ħ/2mω) is 22.9 Å. The polaron is bound by 12.1 meV, and its mass is 0.44. With the band's anisotropy, the coupling is taken to add to the polaron's mass as α = 1.42 would in a round band. By direction and band, the masses run from about 0.13 to 5.3 or more, so one mass stands for them only roughly. None of these numbers for the holes counts as a value, since they rest on that soft vibration.", "With so narrow a calculated gap, ε∞ and a light band's mass can be far off, and the polarons' values with them.", "The remaining notes are on the crystal's structure and ground state.", "The ground state's band edges weren't searched for again with spin–orbit coupling, so its gap with that may be too wide."]}, "run_times": {"this_property": ["r²SCAN+rVV10 finite-difference Γ-point phonons with their ground state (20 atoms, 32 k-points): 3.0 min on 16 vCPUs (Intel Xeon).", "r²SCAN DFPT permittivity and Born charges with their ground state (20 atoms, 32 k-points, further k-points of its own for the field's response): 2.4 min on 16 vCPUs (AMD EPYC).", "r²SCAN+rVV10 single point with band energies (20 atoms, 32 k-points, bands at 105 k-points): 50 s on 16 vCPUs (Intel Xeon).", "r²SCAN+rVV10 single point with band energies (20 atoms, 32 k-points, bands at 4 k-points): 47 s on 4 vCPUs (Intel Xeon).", "Together these used 1.7 vCPU-hours."]}}